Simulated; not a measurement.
{"material": "Pt₂Al₃ with In on 5 of 12 Al sites", "family": "alloyed compounds of solder joints and wire bonds", "design": {"compound": "Pt2Al3", "pad_additive": "none", "pad_percent": 50, "solder_additive": "In", "solder_percent": 40}, "formula": "Pt8Al7In5", "started_from": "a structure of the plain compound from a list of calculated crystals, which a learned potential may have relaxed", "space_group_of_that_start": "P-3m1", "method": "r²SCAN, at 0 K, with the cell and atoms relaxed and without spin–orbit coupling", "check_against_measurements": {"summary": "For plain compounds the change of volume passed its check against diffraction, where differences between two missed by 1.6 percentage points (root mean square, 106 crystals), or 2.1 for those of Fe and Co (19). So did an additive's effect on it in alloys without Fe or Co, missing by 0.8 in 10 series. The heat was compared with calorimetry on 52 crystals, and on 11 additions, whose effects it missed by 3.7 kJ for each mole of atoms, against a bar of 2.5, and the energy above rivals is unchecked.", "properties": {"change of volume": {"bar": "missed, with an error in an additive's effect of 1.01 percentage points in alloys with Fe or Co, the only ones that missed, against a bar of 1 and 1.7 for predicting no change", "least_change_taken_as_resolved": "2.2 percentage points"}, "heat of reaction": {"bar": "missed, with an error in a change of 11 kJ for each mole of atoms, against a bar of 8 and 27 for predicting no change", "least_change_taken_as_resolved": "11.1 kJ/mol of atoms"}}}, "warnings": "The compound is in the lowest of the ordered structures that were tried, which isn't always the one that is known, and it may form only when hot or under pressure. Most measured compounds of Cu, Ni, Fe and Co give out more heat than is calculated, so a positive heat needn't mean that one doesn't form. The rivals are the elements and a list of binary compounds, calculated in the same way, with no solid solutions or ternary compounds. Phonons aren't tested.", "volume_change_on_forming_from_the_solid_elements_percent": -3.26, "heat_of_formation_kJ_per_mole_of_atoms": -82.57, "energy_above_its_rivals_kJ_per_mole_of_atoms": 5.4, "rivals_lowest_mixture_by_shares_of_the_atoms": {"Pt2Al3": 0.375, "PtAl": 0.25, "PtIn2": 0.375}, "largest_move_of_an_atom_on_relaxing_angstrom": 0.18, "largest_strain_of_the_cells_shape_percent": 1.2, "passes_the_test_of_stability": false, "test_of_stability": "On relaxing, no atom moves by over 0.6 Å and the cell's shape strains by at most 12%. The crystal also lies at most 5 kJ for each mole of atoms above its rivals, or, if the compound without additives already lies above its own rivals, at most 5 kJ more than that.", "volume_cubic_angstrom_per_atom": 17.66, "density_g_per_cm3": 10.925, "structure_before_relaxing": {"cell_angstrom": [[6.9249, 0.0, 0.0], [-1.4414, 6.7732, 0.0], [-2.7417, -3.3866, 7.5471]], "symbols": ["Al", "Al", "Al", "Pt", "Pt", "In", "Al", "Al", "Pt", "Pt", "Al", "In", "In", "Pt", "Pt", "Al", "In", "In", "Pt", "Pt"], "fractional_positions": [[0.0, 0.0, 0.0], [0.49012, 0.84321, 0.33333], [0.50988, 0.15679, 0.16667], [0.25032, 0.08302, 0.33333], [0.74968, 0.91698, 0.16667], [-0.0, -0.0, 0.5], [0.49012, 0.84321, 0.83333], [0.50988, 0.15679, 0.66667], [0.25032, 0.08302, 0.83333], [0.74968, 0.91698, 0.66667], [0.5, 0.5, 0.0], [0.99012, 0.34321, 0.33333], [0.00988, 0.65679, 0.16667], [0.75032, 0.58302, 0.33333], [0.24968, 0.41698, 0.16667], [0.5, 0.5, 0.5], [0.99012, 0.34321, 0.83333], [0.00988, 0.65679, 0.66667], [0.75032, 0.58302, 0.83333], [0.24968, 0.41698, 0.66667]]}, "structure_after_relaxing": {"cell_angstrom": [[6.9739, 0.0145, 0.047], [-1.4374, 6.7421, 0.0134], [-2.717, -3.3525, 7.4786]], "symbols": ["Al", "Al", "Al", "Pt", "Pt", "In", "Al", "Al", "Pt", "Pt", "Al", "In", "In", "Pt", "Pt", "Al", "In", "In", "Pt", "Pt"], "fractional_positions": [[0.0, 0.0, 0.0], [0.49294, 0.84048, 0.33343], [0.50736, 0.15454, 0.16544], [0.27841, 0.09333, 0.33662], [0.72479, 0.90534, 0.15074], [-0.0, -0.0, 0.5], [0.49264, 0.84546, 0.83456], [0.50706, 0.15952, 0.66657], [0.27521, 0.09466, 0.84926], [0.72159, 0.90667, 0.66338], [0.5, 0.5, 0.0], [0.98491, 0.33646, 0.32795], [0.01705, 0.66518, 0.16802], [0.72196, 0.57754, 0.32498], [0.26613, 0.40793, 0.16867], [0.5, 0.5, 0.5], [0.98295, 0.33482, 0.83198], [0.01509, 0.66354, 0.67205], [0.73387, 0.59207, 0.83133], [0.27804, 0.42246, 0.67502]]}, "additives_sites": "One ordered arrangement, the lowest that the learned potential PET-MAD found on relaxing candidates. It also gave the starting volume.", "unused_percentage": "Where the design's additive is \"none\", nothing is added, and the percentage beside it has no effect.", "run_times": ["search of arrangements with the learned potential PET-MAD (20 atoms): 59 s on 16 vCPUs (AMD EPYC).", "r²SCAN relaxation of the cell, 2 runs (20 atoms): 86 to 217 s each on 16 vCPUs (AMD EPYC).", "r²SCAN bands in the DFT code (20 atoms): 162 s on 16 vCPUs (Intel Xeon)."]}